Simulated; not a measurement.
{"formula": "Al8SbAs7", "space_group": "F-43m", "property": "a dopant's or impurity's charge states, levels and formation energy", "of": {"defect": "Br on As's site", "site": ["As", "24g", 0.5005, 0.25, 0.25]}, "series": ["Guests on As's site in Al8SbAs7 (F-43m)", "Br on As's site in different crystals"], "results": {"r²SCAN": {"method": {"name": "r²SCAN supercell at one k-point, searched from several starting structures in PBEsol, corrected for its size, and set against HSE06's band edges, with the energies of the states that are stable or nearly so from a larger supercell of 128 atoms at four k-points", "program": "VASP 6.6.1 for the supercells and the alignment of the band edges, and our DFT code for the host's permittivities, gap in HSE06 and competing phases, with our own scripts for the search, the relaxations and the size correction", "known_error": "As it's run here, against 16 measured levels of s and p elements on a site (12 in Si or Ge), this method was 0.09 eV off on average, or 7% of the gap (34% at worst), where guessing mid-gap is 31% off. That passed our mark. It gave no value for 2 more. The tests of the method as it's run here weren't blind: the calculation, and our rules for which values count, were refined after results on those cases had been seen, though nothing was fitted to them. Formation energies were checked only for 8 interstitial 3d metals in Si, and were 0.43 eV (16%) from measured ones on average, and mostly too low.", "formation_energies": "They are VASP's, all lowered by 0.04 eV, which is our DFT code's difference from it on single points at a charge of +2, each with its own elements. That is because VASP's PAW files here are lighter."}, "values": {"host_band_gap_in_HSE06_eV": 1.65, "stable_charges": [2, 0], "transition_levels": [{"charges": "+2/0", "above_valence_band_eV": 1.17}], "formation_energy_with_fermi_level_at_valence_band_top_eV": {"+2": 0.04, "+1": 1.47, "0": 2.37, "-1": 4.39, "-2": 6.45}, "formation_energy_with_fermi_level_in_mid_gap_eV": 1.69, "growth_for_these_energies": {"favours_the_defect": "most", "chemical_potentials_from_elements_at_0_K_eV": {"Br": -1.67, "As": -1.25}, "in_equilibrium_with": ["the phases into which the crystal would decompose, in its place", "elemental Al", "solid AlAs from the Materials Project", "solid AlBr₃ from the Materials Project"]}}, "bader_charges": {"method": "Bader's partition of r²SCAN's density in our DFT code, on VASP's structures and spins, in units of e. They are usually much smaller than formal charges.", "by_the_cell's_charge": {"+2": {"guest": -0.88, "atom_that_it_replaces": -2.09, "nearest_neighbours": [{"element": "Al", "count": 4, "mean_charge": 2.05, "in_the_perfect_crystal": 2.08}]}, "0": {"guest": -0.91, "atom_that_it_replaces": -2.09, "nearest_neighbours": [{"element": "Al", "count": 3, "mean_charge": 1.89, "in_the_perfect_crystal": 2.08}]}}}, "second_code": {"method": "Our DFT code repeated the stable states in r²SCAN as single points on VASP's structures and spins, with its own PAW files and its own energies of the elements. It then searched each for a lower electronic state, with the spin free and the atoms held. The structures, the band edges, any change in a larger supercell and any hydrogen-like estimate are taken from the first calculation, so those aren't checked.", "levels_above_valence_band": {"(+2/0)": {"VASP_eV": 1.17, "dft_eV": 1.19, "difference_as_percent_of_the_gap": 1.5}}, "formation_energy_from_the_elements_in_mid_gap": {"VASP_eV": 1.31, "dft_eV": 1.26, "difference_as_percent": -3.4}, "search_by_charge": {"+2": "It found no state more than 0.05 eV lower.", "0": "It found no state more than 0.05 eV lower."}}}, "HSE06": {"method": {"name": "HSE06 supercell at one k-point, with the atoms relaxed from where r²SCAN left them after a search in PBEsol, and corrected for its size, with r²SCAN's changes of energy in a larger supercell of 128 atoms at four k-points", "program": "Our DFT code, after the semilocal runs in VASP 6.6.1, with our own scripts for the search, the relaxations and the size correction", "known_error": "As it's run here, against 18 measured levels of s and p elements on a site (13 in Si or Ge), this method was 0.08 eV off on average, or 9% of the gap (36% at worst), and mostly too high, where guessing mid-gap is 32% off. That passed our mark. The tests of the method as it's run here weren't blind: the calculation, and our rules for which values count, were refined after results on those cases had been seen, though nothing was fitted to them."}, "values": {"host_band_gap_eV": 1.66, "stable_charges": [2, 0], "transition_levels": [{"charges": "+2/0", "above_valence_band_eV": 1.13, "below_conduction_band_eV": 0.53}]}, "second_code": {"method": "For a random sample, VASP repeated this study in HSE06 with its own PAW files, from the same structures of r²SCAN's, which it relaxed. It shares the host's gap, the step from the supercell's k-point to the valence-band top, the permittivity and r²SCAN's changes in a larger supercell. It tried only the spins that r²SCAN had, and made no search for a lower state.", "levels_above_valence_band": {"(+2/0)": {"dft_eV": 1.13, "VASP_eV": 1.15, "difference_as_percent_of_the_gap": 1.4}}, "formation_energy_from_the_elements_in_mid_gap": {"dft_eV": 1.3, "VASP_eV": 1.3, "difference_as_percent": -0.2}}}, "DD-RSH-CAM": {"method": {"name": "DD-RSH-CAM supercell at one k-point, with the atoms relaxed from where r²SCAN left them after a search in PBEsol, and corrected for its size, with r²SCAN's changes of energy in a larger supercell of 128 atoms at four k-points", "program": "Our DFT code, after the semilocal runs in VASP 6.6.1, with our own scripts for the search, the relaxations and the size correction", "known_error": "As it's run here, against 16 measured levels of s and p elements on a site (13 in Si or Ge), this method was 0.10 eV off on average, or 10% of the gap (42% at worst), and mostly too high, where guessing mid-gap is 31% off. That passed our mark. It gave no value for 2 more. The tests of the method as it's run here weren't blind: the calculation, and our rules for which values count, were refined after results on those cases had been seen, though nothing was fitted to them."}, "values": {"host_band_gap_eV": 1.78, "stable_charges": [2, 0], "transition_levels": [{"charges": "+2/0", "above_valence_band_eV": 1.18, "below_conduction_band_eV": 0.61}]}, "second_code": {"method": "For a random sample, VASP repeated this study in DD-RSH-CAM with its own PAW files, from the same structures of r²SCAN's, which it relaxed. It shares the host's gap, the step from the supercell's k-point to the valence-band top, the permittivity and r²SCAN's changes in a larger supercell. It tried only the spins that r²SCAN had, and made no search for a lower state.", "levels_above_valence_band": {"(+2/0)": {"dft_eV": 1.18, "VASP_eV": 1.38, "difference_as_percent_of_the_gap": 11.6}}}}}, "formation_energy_from_the_elements_in_mid_gap": {"about": "The guest comes from its element at 0 K, and any atom that it replaces returns to its own, so no compound limits their chemical potentials. The Fermi level is in the middle of HSE06's gap, and each method has its own lowest charge there. The elements have r²SCAN's structures and magnetic orders in each method, but for weak moments and moves worth under 0.05 eV, and any change that r²SCAN found in a larger supercell is added in each. Unless it's noted otherwise, the r²SCAN and rev-vdW-DF2 values are VASP's, shifted by our DFT code's difference from it on single points in r²SCAN. The HSE06 value comes from the same code and supercells as its levels, with no dispersion forces. The rev-vdW-DF2 value comes from single points in VASP on r²SCAN's structures and spins, at each charge within 0.5 eV of the lowest in r²SCAN. HSE06's and rev-vdW-DF2's formation energies haven't been checked against measurements.", "r²SCAN": {"program": "VASP, shifted towards our DFT code", "charge": 2, "energy_eV": 1.26}, "HSE06": {"program": "our DFT code", "charge": 2, "energy_eV": 1.3, "by_charge_with_fermi_level_at_valence_band_top_eV": {"+2": -0.36, "0": 1.9}}, "rev-vdW-DF2": {"program": "VASP, shifted towards our DFT code", "charge": 2, "energy_eV": 1.19}, "agreement": {"on_the_sign": "they agree", "spread_eV": 0.11, "spread_as_percent_of_the_mean_size": 9}}, "explaining_quantities": {"about": "These are for the first supercell, and the charges that came out stable, except those whose energy is only an estimate. Each functional relaxes from the last one's structure, and stops once it's predicted to gain under 8 meV more (16 in r²SCAN, after its first step), so distances may be a few hundredths of an Å off its own minimum, or still the last one's. One k-point can split bonds that should be equal, by as much as 6% for a soft centre in a narrow gap, and so a splitting of that size doesn't show a real distortion. A guest's move off its site may be false too. Orbitals are Kohn–Sham ones at the supercell's one k-point, which misses the band edges, and count from that functional's own valence-band top with no correction for the cell's charge, so they aren't transition levels. The nearest atoms needn't all be bonded.", "host_band_edges_on_r²SCAN's_structure_with_the_mean_potentials_aligned": {"r²SCAN": {"valence_band_top_eV": 0.0, "conduction_band_bottom_eV": 1.37}, "HSE06": {"valence_band_top_eV": -0.25, "conduction_band_bottom_eV": 1.4}}, "host_static_permittivity_in_r²SCAN_principal_values": [10.5, 10.5, 10.5], "r²SCAN": {"moments_and_shares": "within VASP's atomic spheres", "nearest_atoms_of_the_replaced_atom_Å": {"Al": [2.46, 2.46, 2.48, 2.48]}, "by_charge": {"+2": {"nearest_atoms_Å": {"Al": [2.73, 2.76, 2.8, 2.86]}, "guest_off_its_site_Å": 0.03, "largest_move_of_a_host_atom_Å": 0.35, "the_cell's_moment_μB": 0, "highest_filled_orbital": {"eV": -0.27, "percent_on_the_guest": 0}, "lowest_empty_orbital": {"eV": 1.55, "percent_on_the_guest": 9}}, "0": {"nearest_atoms_Å": {"Al": [2.5, 2.51, 2.96, 3.08]}, "guest_off_its_site_Å": 0.86, "largest_move_of_a_host_atom_Å": 0.67, "the_cell's_moment_μB": 0, "highest_filled_orbital": {"eV": 0.22, "percent_on_the_guest": 10}, "lowest_empty_orbital": {"eV": 1.8, "percent_on_the_guest": 6}}}}, "HSE06": {"moments_and_shares": "Hirshfeld's and Voronoi's, in our DFT code", "nearest_atoms_of_the_replaced_atom_Å": {"Al": [2.46, 2.46, 2.49, 2.49]}, "by_charge": {"+2": {"nearest_atoms_Å": {"Al": [2.71, 2.74, 2.82, 2.87]}, "guest_off_its_site_Å": 0.04, "largest_move_of_a_host_atom_Å": 0.36, "the_cell's_moment_μB": 0, "highest_filled_orbital": {"eV": -0.29, "percent_on_the_guest": 0}, "lowest_empty_orbital": {"eV": 1.87, "percent_on_the_guest": 5}}, "0": {"nearest_atoms_Å": {"Al": [2.5, 2.5, 2.98, 3.08]}, "guest_off_its_site_Å": 0.88, "largest_move_of_a_host_atom_Å": 0.68, "the_cell's_moment_μB": 0, "highest_filled_orbital": {"eV": 0.18, "percent_on_the_guest": 6}, "lowest_empty_orbital": {"eV": 2.1, "percent_on_the_guest": 3}}}}, "DD-RSH-CAM": {"moments_and_shares": "Hirshfeld's and Voronoi's, in our DFT code", "nearest_atoms_of_the_replaced_atom_Å": {"Al": [2.46, 2.46, 2.49, 2.49]}, "by_charge": {"+2": {"nearest_atoms_Å": {"Al": [2.7, 2.74, 2.81, 2.86]}, "guest_off_its_site_Å": 0.04, "largest_move_of_a_host_atom_Å": 0.35, "the_cell's_moment_μB": 0, "highest_filled_orbital": {"eV": -0.3, "percent_on_the_guest": 0}, "lowest_empty_orbital": {"eV": 1.98, "percent_on_the_guest": 5}}, "0": {"nearest_atoms_Å": {"Al": [2.5, 2.5, 2.98, 3.07]}, "guest_off_its_site_Å": 0.88, "largest_move_of_a_host_atom_Å": 0.68, "the_cell's_moment_μB": 0, "highest_filled_orbital": {"eV": 0.18, "percent_on_the_guest": 6}, "lowest_empty_orbital": {"eV": 2.22, "percent_on_the_guest": 3}}}}}, "structure": {"host": {"relaxed_in": "r²SCAN", "relaxed_by": "our DFT code", "cell": {"a": 11.485}, "sites": [["Al", "16e", 0.13, 0.13, 0.13], ["Al", "16e", 0.6246, 0.6246, 0.6246], ["Sb", "4a", 0, 0, 0], ["As", "4b", 0.5, 0.5, 0.5], ["As", "24g", 0.5005, 0.25, 0.25]], "starting_structure": "an ordered model of a disordered alloy, made by putting other elements into a structure from the Materials Project or the Crystallography Open Database and relaxing it with the learned potential PET-OMat"}, "defect_in_r²SCAN": {"supercell_vectors_Å": [[0.0, 11.485, 0.0], [-11.485, 0.0, 0.0], [0.0, 0.0, 11.485]], "the_16_nearest_atoms_from_the_guest_by_charge_Å": {"+2": [["Al", -1.66, -1.52, 1.54], ["Al", -1.66, 1.57, -1.55], ["Al", 1.64, -1.59, -1.62], ["Al", 1.66, 1.66, 1.63], ["Sb", 0.05, -2.85, 2.88], ["As", 0.0, -2.86, -2.89], ["As", -2.88, -2.88, -0.02], ["As", 2.91, -2.86, 0.02], ["As", -2.88, -0.01, -2.89], ["As", -2.88, 0.05, 2.9], ["Sb", 0.07, 2.9, -2.88], ["As", -2.88, 2.91, 0.03], ["As", 2.91, 0.0, 2.89], ["As", 0.0, 2.91, 2.89], ["As", 2.91, 0.05, -2.89], ["As", 2.92, 2.91, -0.03]], "0": [["Al", 0.94, 1.7, 1.58], ["Al", 0.94, -1.59, -1.71], ["Al", -2.66, -0.92, 0.92], ["Al", -2.72, 1.03, -1.03], ["As", 2.11, 0.03, 2.9], ["As", 2.11, -2.9, -0.04], ["As", 2.11, 3.01, -0.1], ["As", 2.11, 0.09, -3.01], ["Sb", -1.05, -2.58, 2.58], ["Sb", -1.07, 2.66, -2.66], ["Al", 3.51, -1.39, 1.38], ["Al", 3.52, 1.51, -1.51], ["As", -0.84, 2.91, 2.79], ["As", -0.84, -2.8, -2.91], ["Al", 0.55, -1.33, 4.23], ["Al", 0.54, -4.23, 1.33]]}}}, "notes": {"on all the methods": ["Charges from +2 to −2 were calculated, in a supercell of 64 atoms whose images lie 11.5 Å apart. There, at one mean-value k-point, away from Γ, VASP relaxed 74 defect structures with PBEsol, and then, with r²SCAN, the best at each charge that the defect held. A relaxation stops, often at its first step in the second functional, once it is predicted to gain under 4 meV more in the first or 8 meV in the second (16 after its first step), and that gain is counted. One that runs out of steps may have up to 50 meV left. The size correction (after Kumagai and Oba) uses a static permittivity of 10.5. Of the structures in PBEsol, 32 began from random distortions on the reported site, at charges of +2, +1, 0 and −1, and ten of these came to no usable end. Where PBEsol left other forms near the best there, the lowest few were relaxed in r²SCAN too. Last, eleven in PBEsol began from the best structure of a nearby charge. That stage found no clearly lower state that is counted. Each of two sites of As had its own search through the charges. The numbers here are for the site As2, on which the defect costs least in r²SCAN, to within 0.05 eV, at a charge of 0.", "The levels on the other site are only for information, and are from r²SCAN's energies in the first supercell, counted from HSE06's valence-band top. On As1 it costs 0.17 eV more in mid-gap, and has (+2/+1) at 1.30 eV; (+1/0) at 1.34 eV.", "Only the nearest neighbours are listed, so longer bonds may be left out.", "An element's sites are numbered in the order in which the structure lists them.", "Every value leaves out spin–orbit coupling, which in r²SCAN narrows the host's gap by 0.13 eV (9%).", "The host was relaxed with its symmetry kept. On a coarser k-mesh that both codes took, VASP's gap with the supercell's PAW files differs from our DFT code's in HSE06 by +0.020 eV (+1.2%), and in DD-RSH-CAM by +0.085 eV (+4.8%). The conduction-band bottom is set by our DFT code's gap, so depths below it from VASP's cells would change by as much against VASP's own.", "DD-RSH-CAM's share of exact exchange comes from the electronic permittivity in r²SCAN, and wasn't made self-consistent. Fitted to the screening in the random-phase approximation on r²SCAN's bands, its inverse range is 1.18 Å⁻¹.", "The search can still miss a lower structure. In 91 settled defects of a random sample, twelve further random starting structures at each charge that they held lowered the least energy at some Fermi level by over 0.1 eV in 11, in r²SCAN's first supercell. The median of those falls was 0.4 eV (17% of the gap), and the largest 1.9 eV. Counting unstable charges too, 27 of 424 states fell by over 0.1 eV. This record's values include no such further random structures.", "To scale any error here, 0.1 eV is 6% of this crystal's gap in HSE06. The tests and other runs of ours that the methods' notes cite mostly used earlier builds of the programs."], "on r²SCAN": ["Aligned by the mean electrostatic potential, HSE06's valence-band top lies 0.25 eV below r²SCAN's, and its conduction-band bottom 0.03 eV above r²SCAN's, whose gap is 1.37 eV with the supercell's settings. Unless it is said below, a deep level stays put while those edges move, so its depth changes by that edge's shift.", "With r²SCAN, VASP also relaxed the states that are stable or nearly so in a larger supercell, of 128 atoms whose images lie 16.2 Å apart, and corrected them likewise. That changed their energies by +0.02 eV at +2, +0.03 eV at +1 and −0.05 eV at 0. In that cell they and the perfect crystal were last relaxed with four k-points in place of one, which by itself changed their energies by up to 0.01 eV, except that a state with a trapped or a widely spread carrier kept one, and takes that change from a state without it. The results include those changes, while the structures and the relaxation that follows a capture are the first cell's. Any other charge takes the change of the nearest one that was repeated. Counting from the valence-band top, the first cell alone gave (+2/0) at 1.20 eV.", "The level (+2/0) takes more than one electron at once (negative U), and there the charge +1 lies 0.27 eV higher. No negative state was found to be stable in the gap (though the crossing (0/−1) lies only 0.37 eV inside the conduction band).", "At a charge of +2, it has 4 Al at 2.73 to 2.86 Å, where As had 4 Al at 2.46 to 2.49 Å. At a charge of 0, it has 3 Al at 2.50 to 2.96 Å, where As had 4 Al at 2.46 to 2.49 Å (of which 1 Al is now 3.08 Å away), and lies 0.9 Å off the site.", "At a charge of −2 it or the atoms near it can rearrange, but the best such structure that was found misses being stable by 0.78 eV where it comes nearest: it has 1 Al at 2.37 Å, where As had 4 Al at 2.46 to 2.49 Å (of which 3 Al are now 2.95 to 3.50 Å away), and lies 0.9 Å off the site, and one Al atom has moved 1.4 Å away from the defect's site.", "These energies put the crystal 20 meV per atom above its competing phases of other formulas, which is within the functional's error, so it is taken as level with them, which narrows the chemical potentials' range or fixes them.", "The following capture's numbers are only for information, and aren't settled, since a carrier has a wide orbital, which so small a cell confines. At a charge of 0 the defect can capture a hole from the valence-band top, which frees 0.89 eV. The atoms then move, by 12.6 amu^½ Å in mass-weighted distance. Any error in HSE06's gap passes into these energies. This capture is at the level (+1/0), 0.89 eV above the valence-band top and 0.76 eV below the conduction-band bottom. That isn't among the levels above, since the state at a charge of +1 misses being stable by 0.27 eV where it comes nearest. In that state, with one unpaired electron and 39% of the atoms' spin on three Al, it has 4 Al at 2.65 to 2.92 Å, where As had 4 Al at 2.46 to 2.49 Å.", "Br₂ is taken as no richer than at 1000 K and 1 bar, and all else is at 0 K.", "The chemical potentials rest on energies at 0 K in r²SCAN, by our DFT code, of the elements, the host and any competing phases, each relaxed within its symmetry and searched for lower magnetic states in small cells. Those phases were picked from lists of known and predicted crystals by earlier calculations and learned potentials' estimates, so one may have been missed. Unmeasured cells that seem to be only the host with a little of the guest weren't counted.", "The potentials depend on a compound that is made of molecules, and is counted as a solid at 0 K. If it's a gas in a real growth, the defect's cost could differ by an eV or more."], "on HSE06": ["Our DFT code then relaxed the perfect cell and five of the defect's structures in HSE06, on the same lattice. The perfect cell's atoms moved by up to 0.01 Å, which gained 0.00 eV, and the defect's structures were given the same moves beforehand. The valence-band top and the gap of 1.66 eV are HSE06's by our DFT code for the crystal's own cell, whose atoms were relaxed likewise, but on a k-mesh and with its symmetry kept. That widened the gap by 0.01 eV.", "At each structure's end our DFT code searched for a lower electronic state, with the net spin free. The atoms were held in that search, so it can miss a state that is lower only once they have moved. For the states that count it found none more than 0.03 eV lower.", "With r²SCAN, VASP also relaxed the states that are stable or nearly so in a larger supercell, of 128 atoms whose images lie 16.2 Å apart, and corrected them likewise. That changed their energies by +0.02 eV at +2, +0.03 eV at +1 and −0.05 eV at 0. In that cell they and the perfect crystal were last relaxed with four k-points in place of one, which by itself changed their energies by up to 0.01 eV, except that a state with a trapped or a widely spread carrier kept one, and takes that change from a state without it. HSE06 wasn't run in that cell, and its energies at those charges are given the same changes. Any other charge takes the change of the nearest one that was repeated.", "As the Fermi level rises through the gap, the defect's charge goes from +2 to 0. (+2/0) lies 1.13 eV above the valence-band top and 0.53 eV below the conduction-band bottom. It takes more than one electron at once (negative U), and there the charge +1 lies 0.26 eV higher. No negative state was found to be stable in the gap (though the crossing (0/−1) lies only 0.37 eV inside the conduction band).", "Counting from the valence-band top, the study from r²SCAN's energies, in HSE06's gap of 1.65 eV on r²SCAN's structure, has (+2/0) at 1.16 eV.", "At a charge of +2, it has 4 Al at 2.71 to 2.87 Å, where As had 4 Al at 2.46 to 2.49 Å. At a charge of 0, it has 3 Al at 2.50 to 2.98 Å, where As had 4 Al at 2.46 to 2.49 Å (of which 1 Al is now 3.08 Å away), and lies 0.9 Å off the site.", "At a charge of −2 it can rearrange, but the best such structure that was found misses being stable by 0.72 eV where it comes nearest: it has 1 Al at 2.36 Å, where As had 4 Al at 2.46 to 2.49 Å (of which 3 Al are now 2.96 to 3.49 Å away), and lies 0.9 Å off the site, and one Al atom has moved 1.4 Å away from the defect's site.", "The defect's own relaxation in HSE06 gained 0.02 eV at +2, 0.02 eV at +1, 0.01 eV at 0, 0.01 eV at −1 and 0.02 eV at −2.", "The following capture's numbers are only for information, and aren't settled, since one of its two states isn't counted as stable. At a charge of 0 the defect can capture a hole from the valence-band top, which frees 0.87 eV. The atoms then move, by 13.0 amu^½ Å in mass-weighted distance, and give 0.83 eV to phonons, so the emission peaks at 0.04 eV. By the forces that set off that motion, the phonons' mean energy is 18 meV, and so the Huang–Rhys factor is 45. That makes the band 0.29 eV wide at half its height in the cold, and 0.50 eV at 300 K. The two states' parabolas cross 0.00 eV up, which is the classical barrier to capture without light. Any error in HSE06's gap passes into these energies. This capture is at the level (+1/0), 0.87 eV above the valence-band top and 0.80 eV below the conduction-band bottom. That isn't among the levels above, since the state at a charge of +1 misses being stable by 0.26 eV where it comes nearest. In that state, with one unpaired electron and 32% of the atoms' spin on three Al and one Br, it has 4 Al at 2.65 to 2.93 Å, where As had 4 Al at 2.46 to 2.49 Å."], "on DD-RSH-CAM": ["In DD-RSH-CAM the two codes differ on the level (+2/0) by 0.21 eV, or 12% of the gap.", "Our DFT code then relaxed the perfect cell and five of the defect's structures in DD-RSH-CAM, on the same lattice. The perfect cell's atoms moved by up to 0.01 Å, which gained 0.00 eV, and the defect's structures were given the same moves beforehand. The valence-band top and the gap of 1.78 eV are DD-RSH-CAM's by our DFT code for the crystal's own cell, whose atoms were relaxed likewise, but on a k-mesh and with its symmetry kept. That hardly changed the gap. DD-RSH-CAM's share of exact exchange falls from 100% at short range to 12% at long range, which is the inverse of the crystal's electronic permittivity, and is half way between at 0.4 Å.", "At each structure's end our DFT code searched for a lower electronic state, with the net spin free. The atoms were held in that search, so it can miss a state that is lower only once they have moved. For the states that count it found none more than 0.03 eV lower.", "With r²SCAN, VASP also relaxed the states that are stable or nearly so in a larger supercell, of 128 atoms whose images lie 16.2 Å apart, and corrected them likewise. That changed their energies by +0.02 eV at +2, +0.03 eV at +1 and −0.05 eV at 0. In that cell they and the perfect crystal were last relaxed with four k-points in place of one, which by itself changed their energies by up to 0.01 eV, except that a state with a trapped or a widely spread carrier kept one, and takes that change from a state without it. DD-RSH-CAM wasn't run in that cell, and its energies at those charges are given the same changes. Any other charge takes the change of the nearest one that was repeated.", "As the Fermi level rises through the gap, the defect's charge goes from +2 to 0. (+2/0) lies 1.18 eV above the valence-band top and 0.61 eV below the conduction-band bottom. It takes more than one electron at once (negative U), and there the charge +1 lies 0.24 eV higher. No negative state was found to be stable in the gap (though the crossing (0/−1) lies only 0.31 eV inside the conduction band).", "Counting from the valence-band top, the study from r²SCAN's energies, in HSE06's gap of 1.7 eV, has (+2/0) at 1.16 eV. That puts (+2/0) 0.49 eV below HSE06's conduction-band bottom.", "At a charge of +2, it has 4 Al at 2.70 to 2.86 Å, where As had 4 Al at 2.46 to 2.49 Å. At a charge of 0, it has 3 Al at 2.50 to 2.98 Å, where As had 4 Al at 2.46 to 2.49 Å (of which 1 Al is now 3.07 Å away), and lies 0.9 Å off the site.", "At a charge of −2 it can rearrange, but the best such structure that was found misses being stable by 0.59 eV where it comes nearest: it has 1 Al at 2.36 Å, where As had 4 Al at 2.46 to 2.49 Å (of which 3 Al are now 2.96 to 3.48 Å away), and lies 0.9 Å off the site, and one Al atom has moved 1.4 Å away from the defect's site.", "The defect's own relaxation in DD-RSH-CAM gained 0.02 eV at +2, 0.02 eV at +1, 0.01 eV at 0, 0.02 eV at −1 and 0.02 eV at −2.", "The following capture's numbers are only for information, and aren't settled, since one of its two states isn't counted as stable. At a charge of 0 the defect can capture a hole from the valence-band top, which frees 0.94 eV. The atoms then move, by 12.9 amu^½ Å in mass-weighted distance, and give 0.81 eV to phonons, so the emission peaks at 0.13 eV. By the forces that set off that motion, the phonons' mean energy is 18 meV, and so the Huang–Rhys factor is 46. That makes the band 0.28 eV wide at half its height in the cold, and 0.49 eV at 300 K. The two states' parabolas cross 0.01 eV up, which is the classical barrier to capture without light. Any error in DD-RSH-CAM's gap passes into these energies. This capture is at the level (+1/0), 0.94 eV above the valence-band top and 0.84 eV below the conduction-band bottom. That isn't among the levels above, since the state at a charge of +1 misses being stable by 0.24 eV where it comes nearest. In that state, with one unpaired electron and 31% of the atoms' spin on three Al and one Br, it has 4 Al at 2.64 to 2.93 Å, where As had 4 Al at 2.46 to 2.49 Å."]}, "run_times": ["HSE06 single point, with a search for lower states, in our DFT code, 2 runs (64 atoms): 121 to 517 s each on 8 vCPUs (AMD EPYC, Intel Xeon).", "HSE06 relaxation, with a search for lower states, in our DFT code, 6 runs (64 atoms): 130 to 1,034 s each on 8 vCPUs (AMD EPYC, Intel Xeon).", "HSE06 band edges of the host in our DFT code (16 atoms): 17 s on 16 vCPUs (AMD EPYC).", "HSE06 relaxation of the host's own cell in our DFT code (16 atoms): 30 s on 8 vCPUs (AMD EPYC).", "HSE06 band edges of the host in our DFT code (16 atoms): 30 s on 8 vCPUs (AMD EPYC).", "DD-RSH-CAM single point, with a search for lower states, in our DFT code, 2 runs (64 atoms): 166 to 716 s each on 8 vCPUs (AMD EPYC, Intel Xeon).", "DD-RSH-CAM relaxation, with a search for lower states, in our DFT code, 6 runs (64 atoms): 114 to 931 s each on 8 vCPUs (AMD EPYC, Intel Xeon).", "DD-RSH-CAM band edges of the host in our DFT code (16 atoms): 21 s on 16 vCPUs (AMD EPYC).", "DD-RSH-CAM relaxation of the host's own cell in our DFT code (16 atoms): 45 s on 8 vCPUs (AMD EPYC).", "HSE06 single point of a reference in our DFT code, 2 runs (2 to 4 atoms): 9 to 28 s each on 8 vCPUs (AMD EPYC).", "r²SCAN single point, with a search for lower states, in our DFT code, 3 runs (64 atoms): 60 to 118 s each on 8 vCPUs (Intel Xeon).", "r²SCAN single point of a reference in our DFT code, 2 runs (2 to 4 atoms): 5 s each on 8 vCPUs (AMD EPYC, Intel Xeon)."]}